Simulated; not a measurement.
{"material": "amorphous SiO₂/largely crystalline HfO₂ with an oxide layer of 75% Li and 25% Sr", "family": "dipole layers between amorphous silica and largely crystalline hafnia", "design": {"dopant": "Sr", "codopant": "Li", "share": 75}, "added_cations_1e14_per_cm2": {"Li": 5.44, "Sr": 1.81}, "method": "Learned potentials made this structure. NEP89 quenched the two films, and PET-MAD relaxed them, and then, with every mass set to 25 u, melted the middle of the stack at 5000 K, held it at 3200 K for 4.5 ps, cooled it to 1400 K in 9 ps and then to 100 K, and relaxed it. r²SCAN at 500 eV (PAW, Γ point, dipole correction) then relaxed it for up to 12 steps, towards 0.12 eV/Å. Atoms tagged 0 stayed where the potentials put them, and those tagged 2 moved as one body. The undoped stacks' and crystalline oxides' values were calculated beforehand in the DFT code, with the same PAW files. A threshold shift is the vacuum step of a blank, which is the same stack with a layer of HfO₂, less this stack's.", "check_against_measurements": "This method missed its check: for six elements, differences between mean shifts were 0.32 V off, where 0.25 was allowed and predicting no change gives 0.44. That supports a large change's direction, and not its size. The other quantities are unchecked. No measured shift was compared for Li. Measured with Sr alone, in other stacks: the most negative of five caps of unknown dose (Kirsch et al., Applied Physics Letters, 2008), whose shifts were 0.25 to 0.6 V in size (Sivasubramani et al., VLSI Symposium 2007).", "limits": "There is no silicon channel, gate metal or fixed charge, and the layer was put at the interface by hand. The potentials have no explicit long-range electrostatics. PET-MAD's energies favour large dipoles more than r²SCAN's do, so it probably exaggerates differences between layers. The slab's free faces can set its gap. The melt's height is fixed by an assumed volume for each oxide, which the added thickness mostly repeats.", "note": "This is one small glass. Its step scatters from glass to glass by 0.6 to 1.2 V, depending on the layer, so only the mean of many is a prediction. A state's shares are as the DFT code divides it among the atoms, and another division would give other shares.", "zero_of_the_shifts": "The blank only adds HfO₂ to HfO₂, which should shift nothing, yet its vacuum step lies 0.26 ± 0.05 V from that of the stack with no layer, for an unknown cause. So the zero of these shifts is unsure by about that much, and those from the blank were mostly more negative than the measured ones.", "threshold_shift_of_all_cells_V": {"mean": -1.035, "standard_error": 0.076, "cells": 128, "mean_from_the_stack_with_no_layer": -0.77}, "r2SCAN": {"vacuum_step_hafnia_less_silica_eV": -0.853, "slab_gap_eV": 4.528, "highest_filled_state_shares": {"O": 0.96, "Si": 0.0, "Hf": 0.04, "Li": 0.0, "Sr": 0.0}, "lowest_empty_state_shares": {"O": 0.55, "Si": 0.1, "Hf": 0.2, "Li": 0.09, "Sr": 0.05}, "threshold_shift_V": -0.641, "largest_force_left_eV_per_angstrom": 0.113, "dopants": {"Li": {"effective_coordination_number": 3.1, "oxygen_bond_angstrom": 1.95, "share_of_its_oxygens_on_Si": 0.44, "share_of_its_oxygens_on_Hf": 0.67}, "Sr": {"effective_coordination_number": 5.29, "oxygen_bond_angstrom": 2.562, "share_of_its_oxygens_on_Si": 0.64, "share_of_its_oxygens_on_Hf": 0.64}}, "Si_O_Si_bridges": 43, "oxygens_on_one_Si": 10, "O_O_bonds": 0}, "HSE06_on_that_structure": {"vacuum_step_hafnia_less_silica_eV": -0.939, "slab_gap_eV": 5.58}, "structure_from_the_learned_potentials": {"cell_angstrom": [10.5, 10.5, 28.0], "elements": "O Si Si O O Si Si O O Si O O Si O O O O O Si O O O O O O O O O Si O O Si O O O Si Si O O O Si O O O Si O O Si O O Si Si Si O Si O O O O Si O O Si Si Si O Si Si O O O O Hf Hf O Hf Hf O O O Hf Hf O O O O O O O O O O Hf O O O Hf Hf Hf O O O O O O Hf O Hf O O O O O O O O O Hf Hf Hf O O O Hf O O O Hf O O Hf Hf Hf O O Hf O O Hf O O Hf O Hf Li O O Sr O Li O Li Li Li O Li Sr", "tags": "1000101111101001001100001010101011101111000010000101110001101010001001101211121122121222121222211212211122211212112222212111111212112122221111221111111111111", "positions_angstrom": [[0.162, 10.448, 10.339], [2.773, 7.508, 6.243], [5.548, 6.995, 7.047], [3.584, 1.217, 7.988], [2.362, 2.294, 10.043], [3.217, 6.475, 8.753], [10.266, 5.099, 10.782], [2.695, 0.971, 14.994], [3.988, 0.238, 10.154], [4.016, 10.018, 11.564], [7.612, 2.571, 9.493], [2.497, 7.604, 7.842], [1.854, 3.053, 11.357], [8.548, 8.969, 6.085], [0.393, 4.509, 6.821], [2.548, 9.362, 11.741], [6.854, 7.806, 7.559], [10.115, 5.268, 9.184], [3.769, 1.67, 9.522], [4.052, 3.035, 13.973], [9.142, 8.653, 8.655], [6.147, 5.694, 6.285], [2.276, 0.732, 5.855], [8.913, 0.657, 7.622], [0.323, 3.591, 11.18], [10.33, 0.14, 5.478], [8.064, 1.984, 16.826], [8.212, 4.478, 7.529], [8.018, 1.779, 15.168], [4.796, 1.503, 5.705], [8.858, 5.455, 11.422], [2.027, 4.667, 6.775], [2.93, 6.391, 13.121], [7.642, 9.9, 12.377], [4.976, 2.611, 10.12], [0.05, 9.358, 9.076], [6.224, 3.517, 9.602], [5.365, 9.142, 11.472], [3.135, 6.631, 10.354], [0.842, 6.062, 11.536], [6.69, 4.342, 6.986], [7.545, 0.778, 5.362], [4.416, 7.71, 6.091], [2.776, 3.269, 6.366], [7.002, 9.267, 11.066], [5.593, 3.934, 8.128], [2.401, 5.958, 5.807], [9.656, 5.201, 7.637], [9.346, 6.672, 7.026], [4.228, 0.582, 12.817], [8.824, 0.057, 6.09], [3.29, 1.666, 13.67], [0.949, 9.274, 11.316], [0.838, 8.246, 10.016], [1.202, 10.078, 6.183], [2.55, 5.073, 8.263], [4.798, 6.534, 8.407], [0.187, 9.029, 12.682], [1.949, 2.116, 12.71], [6.364, 1.635, 6.119], [7.292, 7.588, 10.865], [6.475, 1.238, 7.701], [7.324, 6.013, 11.393], [3.366, 1.736, 6.472], [7.773, 1.135, 8.684], [0.888, 9.844, 7.773], [2.467, 5.956, 11.666], [8.456, 7.984, 7.351], [6.737, 3.186, 5.874], [2.832, 4.339, 11.595], [7.37, 10.361, 9.777], [1.851, 8.677, 5.589], [4.532, 3.119, 18.554], [4.555, 2.203, 22.212], [9.438, 0.995, 14.992], [8.087, 3.375, 18.475], [1.025, 8.408, 18.372], [2.804, 1.054, 22.637], [0.991, 9.852, 16.929], [4.685, 9.717, 16.825], [2.802, 10.12, 21.109], [6.307, 10.118, 21.108], [1.268, 4.489, 16.902], [4.554, 3.456, 20.631], [6.877, 5.773, 12.927], [6.306, 8.746, 22.578], [9.805, 8.745, 22.589], [8.065, 8.708, 20.626], [4.549, 1.774, 16.935], [2.802, 6.307, 22.638], [6.215, 9.876, 18.964], [4.554, 0.731, 20.822], [9.802, 4.865, 21.114], [8.054, 5.983, 20.818], [6.305, 1.054, 22.636], [2.86, 9.851, 18.794], [8.135, 8.555, 18.567], [4.554, 7.453, 22.209], [2.767, 5.867, 17.43], [1.046, 8.707, 20.626], [8.057, 3.458, 20.629], [9.847, 9.873, 18.966], [6.454, 7.386, 18.469], [2.745, 2.062, 18.621], [1.053, 0.734, 20.82], [2.801, 4.866, 21.116], [4.553, 5.98, 20.823], [0.992, 3.246, 18.484], [6.293, 4.599, 18.993], [6.306, 3.495, 22.584], [9.735, 2.055, 18.666], [8.056, 0.734, 20.817], [8.066, 3.202, 14.41], [9.7, 7.412, 18.236], [1.053, 3.456, 20.633], [2.8, 8.746, 22.577], [6.304, 6.305, 22.636], [8.056, 2.201, 22.211], [6.304, 4.867, 21.113], [6.124, 5.807, 17.283], [4.555, 8.706, 20.626], [4.512, 4.48, 16.978], [4.408, 7.042, 16.945], [6.25, 0.581, 17.237], [6.715, 6.611, 15.545], [6.347, 2.088, 18.658], [9.796, 4.558, 18.938], [8.056, 7.453, 22.209], [2.762, 7.303, 18.879], [9.8, 3.493, 22.587], [9.829, 0.597, 17.24], [2.728, 0.67, 17.06], [1.051, 7.454, 22.21], [2.811, 4.573, 19.02], [9.801, 6.302, 22.638], [9.804, 10.115, 21.111], [9.804, 1.05, 22.638], [1.052, 5.982, 20.822], [4.5, 8.513, 18.481], [7.804, 4.656, 16.828], [0.96, 1.867, 16.865], [7.909, 5.239, 14.634], [2.804, 3.496, 22.588], [1.053, 2.2, 22.215], [9.272, 10.14, 13.158], [6.526, 4.882, 10.444], [8.048, 9.875, 17.056], [0.927, 7.381, 14.266], [9.776, 5.616, 14.658], [10.108, 5.771, 17.336], [6.642, 0.931, 15.075], [4.67, 3.088, 15.635], [6.247, 0.228, 13.353], [4.1, 4.695, 13.18], [1.401, 7.162, 16.732], [5.344, 8.005, 15.573], [0.482, 3.167, 14.825]]}, "structure_after_r2SCAN": {"cell_angstrom": [10.5, 10.5, 28.0], "elements": "O Si Si O O Si Si O O Si O O Si O O O O O Si O O O O O O O O O Si O O Si O O O Si Si O O O Si O O O Si O O Si O O Si Si Si O Si O O O O Si O O Si Si Si O Si Si O O O O Hf Hf O Hf Hf O O O Hf Hf O O O O O O O O O O Hf O O O Hf Hf Hf O O O O O O Hf O Hf O O O O O O O O O Hf Hf Hf O O O Hf O O O Hf O O Hf Hf Hf O O Hf O O Hf O O Hf O Hf Li O O Sr O Li O Li Li Li O Li Sr", "tags": "1000101111101001001100001010101011101111000010000101110001101010001001101211121122121222121222211212211122211212112222212111111212112122221111221111111111111", "positions_angstrom": [[0.162, 10.483, 10.297], [2.773, 7.508, 6.243], [5.548, 6.995, 7.047], [3.584, 1.217, 7.988], [2.275, 2.553, 9.798], [3.217, 6.475, 8.753], [10.206, 5.173, 10.791], [2.562, 1.065, 14.738], [3.517, 0.345, 10.222], [3.866, 9.984, 11.496], [7.599, 2.556, 9.504], [2.497, 7.604, 7.842], [1.802, 3.141, 11.209], [8.548, 8.969, 6.085], [0.393, 4.509, 6.821], [2.451, 9.259, 11.829], [6.854, 7.806, 7.559], [10.115, 5.268, 9.184], [3.643, 1.738, 9.494], [4.089, 3.033, 13.682], [9.142, 8.653, 8.655], [6.147, 5.694, 6.285], [2.276, 0.732, 5.855], [8.913, 0.657, 7.622], [0.254, 3.663, 11.2], [10.33, 0.14, 5.478], [8.047, 2.076, 16.496], [8.212, 4.478, 7.529], [7.963, 1.895, 14.848], [4.796, 1.503, 5.705], [8.788, 5.542, 11.414], [2.027, 4.667, 6.775], [2.943, 6.424, 13.086], [7.43, 9.85, 12.315], [4.943, 2.545, 10.101], [0.05, 9.358, 9.076], [6.192, 3.47, 9.588], [5.209, 9.172, 11.145], [3.11, 6.68, 10.34], [0.801, 6.12, 11.548], [6.69, 4.342, 6.986], [7.545, 0.778, 5.362], [4.416, 7.71, 6.091], [2.776, 3.269, 6.366], [6.877, 9.252, 10.953], [5.593, 3.934, 8.128], [2.401, 5.958, 5.807], [9.656, 5.201, 7.637], [9.346, 6.672, 7.026], [4.209, 0.511, 12.74], [8.824, 0.057, 6.09], [3.27, 1.693, 13.452], [0.869, 9.308, 11.314], [0.804, 8.253, 10.028], [1.202, 10.078, 6.183], [2.55, 5.073, 8.263], [4.798, 6.534, 8.407], [0.006, 9.1, 12.614], [1.969, 2.082, 12.437], [6.364, 1.635, 6.119], [7.179, 7.585, 10.754], [6.475, 1.238, 7.701], [7.218, 6.028, 11.311], [3.366, 1.736, 6.472], [7.773, 1.135, 8.684], [0.888, 9.844, 7.773], [2.439, 6.008, 11.648], [8.456, 7.984, 7.351], [6.737, 3.186, 5.874], [2.775, 4.402, 11.523], [7.351, 10.352, 9.723], [1.851, 8.677, 5.589], [4.419, 3.198, 18.199], [4.433, 2.284, 21.849], [9.316, 1.009, 14.651], [7.985, 3.448, 18.131], [0.892, 8.467, 18.046], [2.682, 1.136, 22.274], [0.869, 9.901, 16.598], [4.648, 9.75, 16.455], [2.68, 10.201, 20.746], [6.185, 10.2, 20.744], [1.219, 4.525, 16.512], [4.432, 3.537, 20.268], [6.668, 5.782, 12.804], [6.185, 8.827, 22.214], [9.683, 8.826, 22.226], [7.944, 8.789, 20.263], [4.414, 1.813, 16.637], [2.68, 6.388, 22.275], [6.099, 9.966, 18.617], [4.433, 0.812, 20.459], [9.68, 4.946, 20.75], [7.932, 6.065, 20.455], [6.184, 1.135, 22.272], [2.757, 9.936, 18.443], [8.001, 8.617, 18.205], [4.432, 7.534, 21.846], [2.672, 5.924, 17.08], [0.924, 8.788, 20.263], [7.935, 3.539, 20.266], [9.71, 9.932, 18.617], [6.304, 7.464, 18.174], [2.61, 2.159, 18.3], [0.932, 0.816, 20.457], [2.679, 4.948, 20.753], [4.431, 6.062, 20.46], [0.86, 3.336, 18.129], [6.173, 4.684, 18.641], [6.184, 3.576, 22.221], [9.623, 2.118, 18.37], [7.934, 0.815, 20.454], [8.132, 3.307, 14.088], [9.559, 7.485, 17.869], [0.931, 3.537, 20.27], [2.678, 8.828, 22.214], [6.182, 6.387, 22.273], [7.934, 2.282, 21.848], [6.182, 4.949, 20.75], [5.992, 5.906, 16.954], [4.433, 8.787, 20.263], [4.417, 4.537, 16.609], [4.295, 7.11, 16.576], [6.139, 0.65, 16.897], [6.736, 6.805, 15.331], [6.251, 2.178, 18.284], [9.68, 4.647, 18.539], [7.934, 7.534, 21.846], [2.662, 7.385, 18.522], [9.678, 3.574, 22.224], [9.705, 0.661, 16.923], [2.574, 0.767, 16.777], [0.929, 7.536, 21.847], [2.702, 4.66, 18.662], [9.679, 6.383, 22.275], [9.683, 10.196, 20.748], [9.682, 1.131, 22.275], [0.93, 6.063, 20.459], [4.391, 8.586, 18.125], [7.593, 4.662, 16.45], [0.813, 1.932, 16.544], [7.866, 5.337, 14.46], [2.682, 3.577, 22.225], [0.931, 2.282, 21.852], [9.071, 10.153, 13.126], [6.492, 4.849, 10.387], [7.923, 9.946, 16.694], [0.877, 7.467, 14.096], [9.722, 5.724, 14.548], [10.113, 5.921, 16.809], [6.523, 1.161, 14.775], [4.75, 3.092, 15.332], [6.124, 0.351, 13.171], [4.274, 4.76, 13.003], [1.242, 7.188, 16.453], [5.289, 8.126, 15.26], [0.391, 3.21, 14.482]]}, "run_times": ["melt and quench of 2 cells with the learned potential PET-MAD, 64 runs (157 atoms): 3,216 to 5,076 s each on 4 vCPUs (AMD EPYC).", "r²SCAN relaxation, 128 runs (157 atoms): 80 to 782 s each on 16 vCPUs (AMD EPYC, Intel Xeon).", "HSE06 single point, 4 runs (157 atoms): 375 to 654 s each on 16 vCPUs (AMD EPYC)."]}